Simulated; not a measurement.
{"formula": "KCuO2", "space_group": "Cmcm", "property": "electric field gradients and quadrupole couplings", "method": {"name": "r²SCAN", "program": "dft", "known_error": "In our tests on 74 crystals, 83 quadrupole couplings of various elements lay typically 10% from the measured ones, and within 25% four times in five, though small ones can be far off."}, "notes": ["The gradients are for atoms at rest. Vzz is the tensor's principal value of largest size. A coupling is the size of eQVzz/h, for the isotope's tabulated quadrupole moment Q (Stone, IAEA, INDC(NDS)-0833, 2021).", "The remaining notes are on the crystal's structure and ground state.", "In our tests on oxides and fluorides of Cu or Ag that is beyond divalent, the gap in r²SCAN was typically 45 to 65% narrower than HSE06's, which may itself be too wide."], "caution": "The crystal's structure or ground state is in some doubt; see the notes after the results.", "values": {"sites": {"K": {"Vzz_1e21_V_per_m2": 1.01, "asymmetry": 0.01, "isotope": "39K", "quadrupole_coupling_size_MHz": 1.47, "highest_NQR_line_MHz": 0.737}, "Cu": {"Vzz_1e21_V_per_m2": -10.9, "asymmetry": 0.19, "Vzz_axis": "along a", "isotope": "63Cu", "quadrupole_coupling_size_MHz": 57.9, "highest_NQR_line_MHz": 29.1}, "O": {"Vzz_1e21_V_per_m2": -11.1, "asymmetry": 0.11, "isotope": "17O", "quadrupole_coupling_size_MHz": 6.9, "highest_NQR_line_MHz": 2.06}}}, "structure": {"cell": {"a": 4.419, "b": 11.592, "c": 5.393}, "sites": [["K", "4c", 0, 0.1981, 0.25], ["Cu", "4c", 0, 0.4977, 0.25], ["O", "8f", 0, 0.3949, -0.0044]], "relaxed_in": "r²SCAN", "starting_structure": "a measured one from the Crystallography Open Database"}, "ground_state": {"method": "r²SCAN", "program": "dft", "energy_above_hull_meV_per_atom": 0, "magnetic_order": "none"}, "notes_on_the_results": {"notes": ["By Löwdin's projections, Cu's d orbitals hold 9.13 electrons, and dxy + dx²−y² − (dxz + dyz)/2 − dz² is −0.70, with z along the axis of Vzz. These counts move charge from anions to cations, so they compare only between sites with like neighbours, and to about 0.03 electron. A positive imbalance makes Vzz more positive, but uneven p orbitals, which aren't counted, often outweigh it.", "The remaining notes are on the crystal's structure and ground state.", "Learned potentials relaxed some other structures of this formula and put them higher, and DFT didn't calculate them, so one may still be lower."]}, "run_times": {"this_property": ["r²SCAN single point with electric field gradients (8 atoms, 320 k-points): 12 s on 4 vCPUs (Intel Xeon).", "r²SCAN single point (8 atoms, 320 k-points): 10 s on 4 vCPUs (AMD EPYC).", "Together these used 88 vCPU-seconds."]}}